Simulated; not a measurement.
{"formula": "La2Ru2GaSn", "space_group": "Cm", "property": "electric field gradients and quadrupole couplings", "method": {"name": "r²SCAN", "program": "dft", "known_error": "In our tests on 74 crystals, 83 quadrupole couplings of various elements lay typically 10% from the measured ones, and within 25% four times in five, though small ones can be far off."}, "notes": ["The gradients are for atoms at rest. Vzz is the tensor's principal value of largest size. A coupling is the size of eQVzz/h, for the isotope's tabulated quadrupole moment Q (Stone, IAEA, INDC(NDS)-0833, 2021). A site's number counts its element's sites in the structure's order.", "Spin–orbit coupling is left out, which can move the gradients at and beside Sn. In our tests it moved some heavy elements' by next to nothing, and Bi's in Bi₂Se₃ by over half."], "caution": "Some of these results are doubtful; see the notes after them.", "values": {"sites": {"La1": {"Vzz_1e21_V_per_m2": 15.0, "asymmetry": 0.28, "isotope": "139La", "quadrupole_coupling_size_MHz": 74.5, "highest_NQR_line_MHz": 15.8}, "La2": {"Vzz_1e21_V_per_m2": 23.4, "asymmetry": 0.21, "isotope": "139La", "quadrupole_coupling_size_MHz": 116, "highest_NQR_line_MHz": 24.8}, "Ru1": {"Vzz_1e21_V_per_m2": 17.6, "asymmetry": 0.53, "isotope": "101Ru", "quadrupole_coupling_size_MHz": 196, "highest_NQR_line_MHz": 56.0}, "Ru2": {"Vzz_1e21_V_per_m2": 17.2, "asymmetry": 0.54, "isotope": "101Ru", "quadrupole_coupling_size_MHz": 191, "highest_NQR_line_MHz": 54.5}, "Ga": {"Vzz_1e21_V_per_m2": -9.94, "asymmetry": 0.98, "isotope": "69Ga", "quadrupole_coupling_size_MHz": 41.1, "highest_NQR_line_MHz": 23.6}, "Sn": {"Vzz_1e21_V_per_m2": 16.3, "asymmetry": 0.91}}}, "structure": {"cell": {"a": 11.628, "b": 4.775, "c": 5.125, "beta": 105.2}, "sites": [["La", "2a", 0, 0, 0], ["La", "2a", 0.254, 0, 0.6576], ["Ru", "2a", 0.3088, 0, 0.1692], ["Ru", "2a", 0.9329, 0, 0.4683], ["Ga", "2a", 0.7217, 0, 0.1601], ["Sn", "2a", 0.5381, 0, 0.4997]], "relaxed_in": "r²SCAN", "starting_structure": "a calculated one from the Open Quantum Materials Database"}, "ground_state": {"method": "r²SCAN", "program": "dft", "energy_above_hull_meV_per_atom": 36, "magnetic_order": "none"}, "notes_on_the_results": {"notes": ["By Löwdin's projections, Ga's p orbital along the axis of Vzz holds 0.83 electrons, and the two across it 0.68 each on average. These counts move charge from anions to cations, so they compare only between sites with like neighbours, and to about 0.03 electron. In our tests an imbalance of under 0.2 electron followed the gradient poorly.", "At La1, La2, Ru1, Ru2 and Sn, a coarser mesh of k-points may change the gradient by up to a quarter, or by 0.04 × 10²¹ V/m² where it is small.", "Where the asymmetry is near 1, Vzz's sign and axis say little."]}, "run_times": {"this_property": ["r²SCAN single point with electric field gradients, 2 runs (6 atoms): 35 s (1,620 k-points) and 55 s (3,120 k-points) on 16 vCPUs (AMD EPYC).", "r²SCAN single point (6 atoms, 750 k-points): 77 s on 4 vCPUs (AMD EPYC).", "Together these used 29 vCPU-minutes."]}}